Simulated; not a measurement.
{"material": "amorphous SiO₂/largely crystalline HfO₂ with an oxide layer of 75% Ba and 25% Yb", "family": "dipole layers between amorphous silica and largely crystalline hafnia", "design": {"dopant": "Yb", "codopant": "Ba", "share": 75}, "added_cations_1e14_per_cm2": {"Ba": 5.44, "Yb": 1.81}, "method": "Learned potentials made this structure. NEP89 quenched the two films, and PET-MAD relaxed them, and then, with every mass set to 25 u, melted the middle of the stack at 5000 K, held it at 3200 K for 4.5 ps, cooled it to 1400 K in 9 ps and then to 100 K, and relaxed it. r²SCAN in VASP at 420 eV (PAW, Γ point, dipole correction) then relaxed it for up to 12 steps, towards 0.12 eV/Å. Atoms tagged 0 stayed where the potentials put them, and those tagged 2 moved as one body. A threshold shift is the vacuum step of a blank, which is the same stack with a layer of HfO₂, less this stack's. The learned potential is poor for open 4f shells, so it melted Lu in place of Yb, and only the DFT relaxation tells the two apart. There Yb is trivalent, with its 4f electrons held in the core, so their levels are left out of the gap. Our DFT code has no PAW file of Eu, Gd or Yb with 4f in the core, so VASP calculated these cells. The undoped ones are our DFT code's.", "check_against_measurements": "This method missed its check: for six elements, differences between mean shifts were 0.32 V off, where 0.25 was allowed and predicting no change gives 0.44. That supports a large change's direction, and not its size. The other quantities are unchecked. No measured shift was compared for Ba. No measured shift was compared for Yb.", "limits": "There is no silicon channel, gate metal or fixed charge, and the layer was put at the interface by hand. The potentials have no explicit long-range electrostatics. PET-MAD's energies favour large dipoles more than r²SCAN's do, so it probably exaggerates differences between layers. The slab's free faces can set its gap. The melt's height is fixed by an assumed volume for each oxide, which the added thickness mostly repeats.", "note": "This is one small glass. Its step scatters from glass to glass by 0.6 to 1.2 V, depending on the layer, so only the mean of many is a prediction. A state's shares are of its weight inside VASP's PAW spheres, and another division would give other shares.", "zero_of_the_shifts": "The blank only adds HfO₂ to HfO₂, which should shift nothing, yet its vacuum step lies 0.26 ± 0.05 V from that of the stack with no layer, for an unknown cause. So the zero of these shifts is unsure by about that much, and those from the blank were mostly more negative than the measured ones.", "threshold_shift_of_all_cells_V": {"mean": -1.179, "standard_error": 0.086, "cells": 127, "mean_from_the_stack_with_no_layer": -0.911}, "r2SCAN": {"vacuum_step_hafnia_less_silica_eV": -0.479, "slab_gap_eV": 4.365, "highest_filled_state_shares": {"O": 0.95, "Si": 0.0, "Hf": 0.05, "Ba": 0.0, "Yb": 0.0}, "lowest_empty_state_shares": {"O": 0.4, "Si": 0.2, "Hf": 0.31, "Ba": 0.08, "Yb": 0.01}, "threshold_shift_V": -1.524, "largest_force_left_eV_per_angstrom": 0.201, "dopants": {"Ba": {"effective_coordination_number": 6.06, "oxygen_bond_angstrom": 2.74, "share_of_its_oxygens_on_Si": 0.71, "share_of_its_oxygens_on_Hf": 0.36}, "Yb": {"effective_coordination_number": 5.63, "oxygen_bond_angstrom": 2.24, "share_of_its_oxygens_on_Si": 0.58, "share_of_its_oxygens_on_Hf": 0.58}}, "Si_O_Si_bridges": 41, "oxygens_on_one_Si": 14, "O_O_bonds": 0}, "structure_from_the_learned_potentials": {"cell_angstrom": [10.5, 10.5, 30.0], "elements": "O O Si O Si Si Si O O O O Si O O O O O O O Si O Si O Si O Si Si O O Si O Si O O O O O Si O O Si O Si Si O O Si O O O O Si Si O O O Si O Si O O O O O O O O Si O Si Si O Hf O O Hf O Hf O O Hf O Hf O O O O O Hf Hf O O Hf O O O O Hf O O Hf O O O O O O O Hf Hf O O O O Hf O Hf O Hf Hf O O Hf Hf Hf O O Hf O O Hf O Hf O O O O Hf O Hf O O O O O O O Ba Yb Ba O O Yb O Ba Ba Ba Ba O O O", "tags": "01110001101101101001010101101101101111000100010111111011000110001001110122111111122221211221121121211211112212212122222112221121222221112211212111111111111111111", "positions_angstrom": [[1.367, 3.552, 9.144], [0.916, 5.473, 11.123], [6.901, 4.829, 9.747], [3.421, 5.738, 13.048], [2.68, 0.043, 7.349], [1.785, 3.06, 7.648], [7.221, 2.867, 6.032], [5.488, 8.961, 13.013], [8.676, 1.211, 10.004], [1.906, 1.447, 7.581], [6.613, 0.327, 11.53], [3.961, 9.098, 12.322], [5.672, 4.278, 8.736], [1.392, 2.168, 16.149], [2.889, 8.416, 13.296], [3.459, 10.0, 8.695], [1.937, 3.88, 14.139], [0.466, 3.497, 6.722], [2.461, 7.602, 8.674], [6.874, 4.69, 16.647], [6.526, 1.433, 5.631], [0.214, 6.345, 12.319], [8.234, 2.994, 7.385], [7.765, 10.455, 10.445], [9.153, 5.465, 6.655], [2.692, 6.884, 13.958], [9.946, 0.842, 13.047], [6.089, 9.77, 6.865], [8.7, 9.252, 11.05], [5.701, 0.157, 12.895], [8.081, 5.749, 8.973], [10.352, 9.217, 10.947], [10.388, 3.095, 11.028], [5.876, 3.805, 6.245], [0.658, 1.659, 13.71], [0.203, 7.839, 11.657], [6.304, 5.631, 10.972], [1.227, 3.937, 10.703], [10.291, 7.312, 7.968], [7.688, 7.738, 7.443], [4.943, 3.433, 7.556], [10.498, 9.333, 16.148], [8.811, 6.591, 7.776], [9.366, 3.856, 6.502], [3.839, 0.305, 6.201], [3.833, 8.484, 10.845], [5.399, 0.698, 6.598], [2.54, 3.563, 11.582], [8.784, 1.875, 12.45], [9.314, 5.811, 12.813], [4.077, 0.237, 12.443], [9.163, 10.153, 15.8], [8.906, 2.529, 10.915], [5.242, 8.067, 8.655], [7.753, 3.579, 10.52], [9.977, 3.642, 15.212], [3.756, 8.474, 9.227], [8.5, 3.417, 5.113], [6.584, 8.789, 8.033], [4.455, 3.381, 13.55], [8.921, 1.098, 16.596], [1.533, 9.385, 7.052], [3.312, 3.668, 7.346], [7.314, 9.8, 9.082], [6.182, 0.904, 14.19], [0.505, 9.265, 9.445], [5.182, 1.82, 7.788], [0.816, 2.874, 14.783], [8.318, 4.744, 17.481], [3.16, 4.088, 13.016], [1.046, 8.33, 8.231], [9.209, 10.416, 14.131], [8.408, 9.629, 23.353], [4.91, 0.564, 24.88], [4.93, 6.826, 20.972], [1.395, 0.119, 19.674], [1.426, 9.353, 21.235], [4.968, 5.341, 19.542], [8.375, 9.393, 21.181], [4.882, 9.366, 21.078], [10.175, 2.694, 20.81], [10.156, 5.497, 23.071], [1.404, 4.378, 23.357], [3.158, 0.241, 23.068], [3.157, 5.488, 23.062], [3.04, 9.302, 19.146], [10.158, 0.246, 23.06], [6.669, 4.071, 19.427], [1.439, 5.339, 19.358], [6.658, 6.964, 24.453], [1.406, 0.563, 24.881], [1.419, 6.855, 20.873], [4.841, 0.1, 19.282], [1.404, 3.005, 24.831], [10.068, 3.984, 19.307], [1.112, 4.794, 17.429], [4.903, 3.006, 24.835], [8.395, 5.344, 19.578], [3.156, 2.962, 22.875], [8.424, 6.85, 21.019], [6.662, 2.649, 20.749], [8.405, 5.816, 24.887], [4.902, 10.486, 17.21], [1.431, 4.096, 21.11], [10.118, 6.526, 19.116], [1.405, 1.551, 21.088], [10.157, 8.22, 22.874], [6.657, 8.218, 22.87], [6.663, 7.988, 20.734], [10.158, 6.967, 24.459], [4.908, 5.815, 24.876], [6.714, 6.617, 19.181], [10.158, 2.97, 22.873], [8.417, 1.535, 20.922], [3.158, 6.961, 24.45], [3.158, 8.214, 22.866], [10.159, 1.713, 24.455], [6.659, 0.245, 23.063], [6.658, 1.711, 24.458], [3.171, 2.713, 20.708], [10.252, 1.39, 19.08], [8.409, 0.563, 24.881], [1.407, 9.628, 23.352], [3.158, 1.711, 24.459], [10.169, 7.911, 20.712], [4.866, 4.075, 21.228], [8.407, 8.258, 24.826], [3.178, 7.931, 20.679], [4.907, 8.256, 24.824], [8.41, 3.005, 24.828], [4.907, 4.373, 23.356], [6.658, 5.493, 23.065], [8.408, 4.38, 23.358], [4.936, 1.566, 20.761], [6.706, 9.315, 19.174], [8.447, 4.085, 21.255], [1.41, 8.257, 24.825], [4.909, 9.627, 23.352], [6.779, 1.302, 18.89], [8.425, 0.084, 19.513], [1.41, 5.816, 24.882], [3.026, 1.296, 19.124], [6.652, 2.966, 22.877], [1.095, 6.584, 13.702], [3.224, 6.51, 19.107], [7.088, 5.703, 15.375], [5.496, 5.222, 17.418], [6.938, 3.656, 13.546], [6.644, 1.016, 16.456], [10.06, 6.392, 16.035], [10.165, 9.375, 19.282], [7.71, 9.459, 16.087], [10.098, 3.006, 17.338], [0.221, 0.008, 11.861], [3.42, 4.06, 16.449], [7.334, 7.215, 12.471], [5.803, 7.837, 16.811], [2.391, 10.113, 15.873], [3.271, 4.024, 19.178], [6.559, 3.157, 16.161], [3.115, 7.008, 15.478]]}, "structure_after_r2SCAN": {"cell_angstrom": [10.5, 10.5, 30.0], "elements": "O O Si O Si Si Si O O O O Si O O O O O O O Si O Si O Si O Si Si O O Si O Si O O O O O Si O O Si O Si Si O O Si O O O O Si Si O O O Si O Si O O O O O O O O Si O Si Si O Hf O O Hf O Hf O O Hf O Hf O O O O O Hf Hf O O Hf O O O O Hf O O Hf O O O O O O O Hf Hf O O O O Hf O Hf O Hf Hf O O Hf Hf Hf O O Hf O O Hf O Hf O O O O Hf O Hf O O O O O O O Ba Yb Ba O O Yb O Ba Ba Ba Ba O O O", "tags": "01110001101101101001010101101101101111000100010111111011000110001001110122111111122221211221121121211211112212212122222112221121222221112211212111111111111111111", "positions_angstrom": [[1.367, 3.552, 9.144], [0.934, 5.498, 11.048], [6.919, 4.814, 9.756], [3.516, 5.752, 13.069], [2.68, 0.043, 7.349], [1.785, 3.06, 7.648], [7.221, 2.867, 6.032], [5.519, 8.982, 12.864], [8.774, 1.176, 9.905], [1.906, 1.447, 7.581], [6.622, 0.421, 11.411], [3.961, 9.124, 12.258], [5.672, 4.278, 8.736], [1.366, 1.904, 15.923], [2.903, 8.443, 13.233], [3.459, 10.0, 8.695], [2.024, 3.904, 14.197], [0.466, 3.497, 6.722], [2.461, 7.602, 8.674], [6.896, 4.536, 16.402], [6.526, 1.433, 5.631], [0.23, 6.328, 12.262], [8.234, 2.994, 7.385], [7.811, 10.473, 10.407], [9.153, 5.465, 6.655], [2.727, 6.915, 13.902], [10.06, 0.878, 12.955], [6.089, 9.77, 6.865], [8.695, 9.266, 11.066], [5.712, 0.174, 12.75], [8.081, 5.749, 8.973], [10.341, 9.194, 10.93], [10.399, 3.132, 11.003], [5.876, 3.805, 6.245], [0.806, 1.79, 13.37], [0.171, 7.812, 11.618], [6.368, 5.557, 11.04], [1.254, 3.952, 10.699], [10.291, 7.312, 7.968], [7.688, 7.738, 7.443], [4.943, 3.433, 7.556], [10.385, 8.868, 15.906], [8.811, 6.591, 7.776], [9.366, 3.856, 6.502], [3.839, 0.305, 6.201], [3.808, 8.446, 10.822], [5.399, 0.698, 6.598], [2.554, 3.615, 11.603], [8.824, 1.8, 12.335], [9.364, 5.761, 12.81], [4.091, 0.258, 12.323], [9.136, 9.826, 15.645], [8.959, 2.498, 10.824], [5.242, 8.067, 8.655], [7.779, 3.515, 10.422], [9.982, 3.44, 15.046], [3.756, 8.474, 9.227], [8.5, 3.417, 5.113], [6.584, 8.789, 8.033], [4.479, 3.323, 13.522], [8.868, 0.548, 16.787], [1.533, 9.385, 7.052], [3.312, 3.668, 7.346], [7.314, 9.8, 9.082], [6.219, 0.899, 14.043], [0.505, 9.265, 9.445], [5.182, 1.82, 7.788], [0.892, 2.794, 14.628], [8.347, 4.633, 17.206], [3.208, 4.106, 13.037], [1.046, 8.33, 8.231], [9.406, 10.567, 14.167], [8.507, 9.472, 22.995], [5.009, 0.407, 24.523], [5.023, 6.718, 20.638], [1.508, 0.022, 19.408], [1.534, 9.198, 20.9], [5.048, 5.217, 19.25], [8.47, 9.255, 20.786], [4.99, 9.237, 20.716], [10.272, 2.562, 20.491], [10.254, 5.34, 22.714], [1.502, 4.22, 22.999], [3.257, 0.084, 22.711], [3.255, 5.331, 22.705], [3.118, 9.188, 18.809], [10.257, 0.089, 22.703], [6.75, 3.96, 19.135], [1.55, 5.197, 19.042], [6.757, 6.807, 24.096], [1.505, 0.406, 24.524], [1.501, 6.726, 20.525], [4.952, 0.001, 19.003], [1.502, 2.848, 24.474], [10.106, 3.882, 19.027], [1.232, 4.493, 17.181], [5.002, 2.849, 24.478], [8.471, 5.218, 19.277], [3.254, 2.805, 22.517], [8.516, 6.725, 20.67], [6.757, 2.507, 20.416], [8.504, 5.659, 24.53], [4.915, 10.428, 16.919], [1.519, 3.954, 20.764], [10.212, 6.401, 18.771], [1.523, 1.42, 20.815], [10.255, 8.062, 22.517], [6.756, 8.061, 22.513], [6.77, 7.88, 20.375], [10.256, 6.81, 24.102], [5.006, 5.658, 24.519], [6.785, 6.499, 18.851], [10.257, 2.813, 22.516], [8.527, 1.406, 20.488], [3.257, 6.804, 24.092], [3.256, 8.057, 22.508], [10.258, 1.556, 24.097], [6.758, 0.088, 22.706], [6.757, 1.554, 24.101], [3.271, 2.581, 20.411], [10.456, 1.311, 18.779], [8.507, 0.406, 24.523], [1.506, 9.471, 22.995], [3.256, 1.554, 24.102], [10.258, 7.79, 20.353], [4.958, 3.935, 20.903], [8.506, 8.101, 24.469], [3.257, 7.793, 20.342], [5.005, 8.099, 24.467], [8.508, 2.848, 24.471], [5.006, 4.216, 22.998], [6.757, 5.336, 22.707], [8.506, 4.223, 23.001], [5.01, 1.438, 20.476], [6.806, 9.202, 18.784], [8.524, 3.928, 20.928], [1.508, 8.1, 24.468], [5.007, 9.47, 22.995], [6.768, 1.192, 18.612], [8.527, -0.025, 19.08], [1.508, 5.658, 24.525], [3.128, 1.199, 18.804], [6.751, 2.809, 22.52], [1.16, 6.567, 13.606], [3.309, 6.395, 18.793], [7.059, 5.56, 15.118], [5.491, 5.026, 17.136], [6.946, 3.541, 13.328], [6.689, 0.824, 16.211], [10.11, 6.163, 15.819], [10.299, 9.294, 18.961], [7.628, 9.204, 15.562], [10.187, 2.851, 17.144], [0.285, -0.039, 11.816], [3.624, 3.282, 16.412], [7.312, 7.103, 12.75], [5.715, 7.646, 16.584], [2.353, 9.675, 15.984], [3.377, 3.912, 18.909], [6.654, 2.976, 15.961], [3.107, 7.183, 15.42]]}, "run_times": ["melt and quench of 2 cells with the learned potential PET-MAD, 64 runs (161 atoms): 2,278 to 5,481 s each on 4 vCPUs (AMD EPYC, Intel Xeon).", "r²SCAN relaxation in VASP, 127 runs (161 atoms): 1,347 to 9,140 s each on 16 vCPUs (AMD EPYC, Intel Xeon).", "HSE06 single point in VASP, 4 runs (161 atoms): 1,898 to 2,344 s each on 16 vCPUs (AMD EPYC)."]}